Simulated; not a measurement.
{"formula": "SnSi2O6", "space_group": "C2/c", "property": "Seebeck coefficient against doping and temperature", "of": {"carriers": "electrons"}, "method": {"name": "Boltzmann equation at a constant relaxation time, on r²SCAN's bands with spin–orbit coupling", "program": "The DFT code and BoltzTraP2 26.3.1", "known_error": "In our only tests with gaps over 1 eV in r²SCAN, on three oxides and TiCoSb, whose gaps reach 2.2 eV, it fell short of all 14 measured coefficients, typically by a third."}, "notes": ["BoltzTraP2 interpolated the bands from 191 k-points that symmetry leaves distinct, and misses further points near the edges by about 1 meV.", "Each mass is that of one parabolic band with as many electrons and the same conductivity or Seebeck coefficient.", "The values without an axis are for grains of all orientations side by side. In so low a symmetry the axes are the conductivity's principal ones, which are found anew at each doping and temperature.", "While one sign of carrier conducts, the coefficient depends on how the relaxation time changes with energy, and not on its length. The second set of values has scattering in proportion to the density of states, which in doped crystals missed measurements by more, nearly always falling short, and sometimes had the wrong sign.", "The highest power factor is sought among the dopings of 10¹⁷ to 10²¹ per cm³ that give the coefficient the carriers' own sign, and leave the Fermi level within 0.5 eV of the gap.", "Doping only moves the Fermi level in the static crystal's bands, which is crude at 10²¹ per cm³. Phonon drag and polarons are left out, and whether the crystal can be so doped or so heated isn't calculated.", "The remaining notes are on the crystal's structure and ground state.", "The gap in r²SCAN is typically 20 to 30% too narrow, by our tests."], "caution": "Some of these results are doubtful; see the notes after them.", "structure": {"cell": {"a": 9.703, "b": 8.918, "c": 5.355, "beta": 109.58}, "sites": [["Sn", "4e", 0, 0.1085, 0.25], ["Si", "8f", 0.1982, 0.4163, 0.2387], ["O", "8f", 0.1195, 0.0689, 0.6461], ["O", "8f", 0.143, 0.4934, 0.462], ["O", "8f", 0.1474, 0.2452, 0.1973]], "relaxed_in": "r²SCAN", "starting_structure": "a calculated one from the Materials Project"}, "values": {"net_doping_per_cm3": [1e+18, 1e+19, 1e+20, 1e+21], "seebeck_coefficient_microvolt_per_K": {"300 K": [-403, -213, -69, null], "600 K": [-494, -299, -125, null], "900 K": [-548, -351, -168, null]}, "seebeck_coefficient_with_scattering_by_density_of_states_microvolt_per_K": {"300 K": [-353, -168, -42, null], "600 K": [-443, -249, -85, null], "900 K": [-495, -298, -120, null]}, "seebeck_coefficient_by_axis_microvolt_per_K": {"best conducting": {"300 K": [-403, -213, -69, null], "600 K": [-494, -299, -125, null], "900 K": [-549, -352, -168, null]}, "second": {"300 K": [-403, -213, -69, null], "600 K": [-494, -299, -125, null], "900 K": [-548, -352, -168, null]}, "third": {"300 K": [-403, -212, -68, null], "600 K": [-493, -298, -124, null], "900 K": [-547, -350, -167, null]}}, "conductivity_over_relaxation_time_1e18_per_ohm_m_s": {"300 K": [0.056, 0.55, 5.2, null], "600 K": [0.053, 0.53, 5.1, null], "900 K": [0.051, 0.51, 4.9, null]}, "conductivity_over_relaxation_time_by_axis_1e18_per_ohm_m_s": {"best conducting": {"300 K": [0.062, 0.62, 5.9, null], "600 K": [0.06, 0.6, 5.7, null], "900 K": [0.057, 0.57, 5.5, null]}, "second": {"300 K": [0.056, 0.56, 5.3, null], "600 K": [0.054, 0.54, 5.1, null], "900 K": [0.052, 0.52, 5.0, null]}, "third": {"300 K": [0.048, 0.48, 4.5, null], "600 K": [0.046, 0.46, 4.3, null], "900 K": [0.044, 0.44, 4.2, null]}}, "fermi_level_above_the_conduction_band_bottom_eV": {"300 K": [-0.06, 0.01, 0.15, null], "600 K": [-0.17, -0.04, 0.13, null], "900 K": [-0.3, -0.12, 0.1, null]}, "conductivity_mass_in_electron_masses": {"300 K": [0.51, 0.51, 0.54, null], "600 K": [0.53, 0.53, 0.56, null], "900 K": [0.55, 0.56, 0.58, null]}, "seebeck_mass_in_electron_masses": {"300 K": [0.5, 0.5, 0.51, null], "600 K": [0.5, 0.5, 0.51, null], "900 K": [0.51, 0.51, 0.52, null]}, "highest_power_factor_over_relaxation_time_1e10_W_per_m_K2_s": {"300 K": 2.9, "600 K": 7.9, "900 K": 14}, "doping_at_that_power_factor_per_cm3": {"300 K": 3e+19, "600 K": 9e+19, "900 K": 2e+20}, "seebeck_coefficient_at_that_power_factor_microvolt_per_K": {"300 K": -130, "600 K": -135, "900 K": -139}, "gap_of_these_bands_eV": 4.12}, "ground_state": {"method": "r²SCAN", "program": "dft", "energy_above_hull_meV_per_atom": 52, "magnetic_order": "none"}, "notes_on_the_results": {"notes": ["The bands have a gap of 4.12 eV, against a gap of 4.12 eV without spin–orbit coupling.", "Within 0.3 eV of their bottom, the conduction bands have minima at Γ (one valley).", "A null Seebeck coefficient at one doping is where the Fermi level would lie over 0.5 eV beyond the gap, which wasn't calculated."]}, "run_times": {"this_property": ["r²SCAN+SOC single point with band energies, 3 runs (18 atoms, 45 k-points): from 17 s (bands at 42 k-points) to 40 s (bands at 135 k-points) on 16 vCPUs (AMD EPYC), summing to 77 s.", "BoltzTraP2, band interpolation and Boltzmann transport (18 atoms, 11 bands, 191 irreducible k-points): 7 s on 4 vCPUs (AMD EPYC).", "BoltzTraP2, band interpolation and search for valleys (18 atoms, 11 bands, 191 irreducible k-points): 3 s on 4 vCPUs (AMD EPYC).", "Together these used 21 vCPU-minutes."]}}